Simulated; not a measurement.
{"formula": "Sr3Pd4Sn4", "space_group": "C2/m", "property": "Bader charges", "method": {"name": "r²SCAN, with Bader's analysis of the density", "program": "our DFT code", "known_error": "In our tests on over 100 crystals, our DFT code's and VASP's mean charges of an element differed by 0.01 e in the median, and by about 0.3 e at most, in perchlorates, where our DFT code's match a calculation with all the electrons."}, "notes": ["Sites are numbered by element in the order of the structure's list, and are given only where an element's atoms differ by 0.05 e or more.", "A Bader charge is not an oxidation state: in a salt it's usually smaller, and in an alloy it also counts how the atoms share the space.", "Our own script averages the atoms' charges, and gives any maximum of the density on a bond between two like atoms of a non-metal or metalloid to those atoms.", "Electrons between the atoms, as in an electride, count as an atom's unless the density has a maximum there.", "The values leave out spin–orbit coupling."], "structure": {"cell": {"a": 26.653, "b": 4.665, "c": 4.643, "beta": 98.9}, "sites": [["Sr", "2a", 0, 0, 0], ["Sr", "4i", 0.1492, 0, 0.6408], ["Pd", "4i", 0.2482, 0, 0.2819], ["Pd", "4i", 0.3987, 0, 0.9101], ["Sn", "4i", 0.2985, 0, 0.8238], ["Sn", "4i", 0.4468, 0, 0.4533]], "relaxed_in": "r²SCAN", "starting_structure": "a calculated one from the Alexandria database"}, "values": {"mean_charges_e": {"Sr": 1.43, "Pd": -0.89, "Sn": -0.18}, "charges_of_unlike_sites_e": {"Pd1": -0.78, "Pd2": -1.01, "Sn1": 0.19, "Sn2": -0.55}, "mean_basin_volumes_Å3": {"Sr": 20.4, "Pd": 26.9, "Sn": 29.1}}, "ground_state": {"method": "r²SCAN", "program": "our DFT code", "energy_above_hull_meV_per_atom": 26, "magnetic_order": "none"}, "run_times": {"this_property": ["Our DFT code, r²SCAN single point with Bader charges (11 atoms, 324 k-points): 18 s on 16 vCPUs (AMD EPYC)."]}}